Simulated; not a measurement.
{"formula": "BiSc2IrO8", "space_group": "Cmmm", "property": "magnetic ground state among collinear orders", "method": {"name": "r²SCAN", "program": "The DFT code, and the DFT code for spin–orbit coupling, in r²SCAN's locally collinear form", "known_error": "On insulators without a U in our tests, it told rightly whether a magnet has a net moment or is an antiferromagnet in 124 of 135, missed measured ordered moments by 0.4 μB on average, and gave an order to 9 of 22 that really have none. Its competing phases and elements may have used one too. Put on one zero, their energies agreed within 0.13 meV per atom in nine of ten, but about one magnetic run in fifty ended in another state."}, "notes": ["The moments are spins alone, and a site's is that within a sphere whose radius is about 0.4 of its atom's shortest bond. That holds only a third to three quarters of a 4d or 5d ion's spin.", "A label such as O2 counts that element's sites, in the structure's order.", "The values with spin–orbit coupling rest on a further run, with no atom moved and the spins started along c. All the others leave it out.", "The magnetic orders were compared without spin–orbit coupling, which is strong on Ir, and can change which is lowest."], "caution": "Some of these results are doubtful; see the notes after them.", "structure": {"cell": {"a": 6.674, "b": 6.835, "c": 6.43}, "sites": [["Bi", "2a", 0, 0, 0], ["Sc", "4l", 0, 0.5, 0.2544], ["Ir", "2d", 0, 0, 0.5], ["O", "4g", 0.3119, 0, 0], ["O", "4h", 0.2873, 0, 0.5], ["O", "8n", 0, 0.1889, 0.2697]], "relaxed_in": "r²SCAN", "starting_structure": "a calculated one from the Alexandria database"}, "values": {"magnetic_order": "antiferromagnetic", "kind_of_order_is_decided_in_this_method": true, "net_moment_μB_per_formula_unit": 0.0, "site_moments_μB": {"Ir": [0.8, -0.8], "O2": [0.19, -0.19], "O3": [0.06, -0.06]}, "with_spin_orbit": {"sizes_of_spin_moments_μB": {"Ir": 0.74, "O": {"from": 0.01, "to": 0.18}}}, "without_it_on_the_same_k_points": {"sizes_of_spin_moments_μB": {"Ir": 0.81, "O": {"from": 0.0, "to": 0.19}}}, "list_of_orders": [{"order": "the ground state's order (spins opposed in all of the Ir–Ir pairs at 4.78 Å and all at 6.43 Å)", "energy_meV_per_magnetic_atom": -29}, {"order": "spins opposed in all of the Ir–Ir pairs at 4.78 Å and none at 6.43 Å", "energy_meV_per_magnetic_atom": -27}, {"order": "spins opposed in half of the Ir–Ir pairs at 4.78 Å and all at 6.43 Å", "energy_meV_per_magnetic_atom": -18.1}, {"order": "spins opposed in half of the Ir–Ir pairs at 4.78 Å and none at 6.43 Å", "energy_meV_per_magnetic_atom": -17.1}, {"order": "parallel spins", "energy_meV_per_magnetic_atom": 0}]}, "ground_state": {"method": "r²SCAN", "program": "The DFT code, and the DFT code for spin–orbit coupling, in r²SCAN's locally collinear form", "energy_above_hull_meV_per_atom": 0}, "notes_on_the_results": {"notes": ["By their coarse meshes of k-points, the list's energies can be several meV off.", "Spins are opposed in all of the Ir–Ir pairs at 4.78 Å and in all at 6.43 Å.", "This is the lowest state found from seven collinear starts. The list's distances and energies, per Ir, are from rougher runs with fewer k-points, on the structure relaxed from parallel spins. With the two compared states relaxed and with the full k-points, this state lies 29 meV per Ir below parallel spins. The list leaves out further states, from −3.1 up.", "Without a U, the gap in r²SCAN of a compound with moments on an open d shell can be several times too narrow.", "The two runs' gaps are 0.85 eV with the coupling and 0.86 eV without it. The gap with the coupling is given as it stands, so its difference from the ground state's own gap includes the change of PAW data.", "With spin–orbit coupling, Ir's spin density can point many ways within each atom, and r²SCAN has no unique form for that. The run with it takes the locally collinear form, which follows the spin's direction at each point. The gap and Ir's spin can depend strongly on that choice, and on the code. The projected form, which is the DFT code's default and takes only the spin along one axis, tends to give narrower gaps, and the multicollinear form wider ones. None is known to be the most accurate.", "The integral of the spin density's size, whatever its direction, is 1.88 μB per formula unit with the coupling and 2.01 without it."]}}